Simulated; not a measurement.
{"formula": "RbYCuBr5", "space_group": "C2/c", "property": "refractive index and optical absorption", "method": {"name": "r²SCAN+rVV10 by independent particles, moved to HSE06's gap, without excitons, local fields, phonons or spin–orbit coupling", "program": "dft", "known_error": "In our tests on 54 crystals with direct gaps over 1.2 eV, it missed the refractive index measured below the gap by 3% on average, while Abbe numbers were about a quarter too high, and absorption near the edge was often only half the measured."}, "notes": ["The onsets share the error of HSE06's gap. In our tests on 80 compounds of Cu or Ag, HSE06 missed the measured gap by 0.35 eV on average, and was usually too narrow.", "The remaining notes are on the crystal's structure and ground state.", "r²SCAN binds monovalent Cu in halides too weakly against divalent Cu and the metal, by 0.3 to 0.5 eV for each Cu atom in our tests against measurement. So it makes the real CuCl, CuBr and CuI unstable, and halides with less Cu too stable.", "r²SCAN+rVV10 puts Cu's and Ag's filled d levels too high, so such a compound's gap is typically 1 to 2 eV too narrow, and can close."], "structure": {"cell": {"a": 9.085, "b": 12.111, "c": 10.22, "beta": 111.43}, "sites": [["Rb", "4e", 0, 0.3642, 0.25], ["Y", "4a", 0, 0, 0], ["Cu", "4e", 0, 0.6875, 0.25], ["Br", "4e", 0, 0.0881, 0.25], ["Br", "8f", 0.1192, 0.2053, 0.6139], ["Br", "8f", 0.1929, 0.4199, 0.9438]], "relaxed_in": "r²SCAN+rVV10", "starting_structure": "a calculated one from the Alexandria database"}, "values": {"refractive_index_at_long_wavelengths": 1.83, "electronic_permittivity": 3.34, "refractive_index_at_589_nm": 1.88, "refractive_index_at_589_nm_by_polarisation": {"at 25° from c": 1.84, "at 46° from a": 1.89, "along b": 1.9}, "birefringence_at_long_wavelengths": 0.04, "birefringence_at_589_nm": 0.053, "abbe_number": 22, "onset_of_direct_absorption_at_1_per_μm_eV": 3.66, "onset_above_band_gap_eV": 0.07, "onset_of_direct_absorption_at_10_per_μm_eV": 4.08, "direct_absorption_at_589_nm_per_μm": 0, "efficiency_of_an_ideal_solar_cell_0.5_μm_thick_by_direct_absorption_percent": 0.7}, "ground_state": {"method": "r²SCAN+rVV10", "program": "dft", "energy_above_hull_meV_per_atom": 53, "magnetic_order": "none"}, "notes_on_the_results": {"notes": ["Every transition is moved up by 1.33 eV, which makes the least direct gap 3.59 eV, as in HSE06. That is also its band gap.", "The transition across r²SCAN+rVV10's least direct gap, at Γ, is weak: its Kane energy 2|p|²/m is 0.36 eV, as a mean over polarisations. That is summed over the 2 transitions within about 0.03 eV of the lowest. The first transition at that point whose mean Kane energy is 1 eV or more lies 2.41 eV higher.", "Some polarisation reaches 1 per μm at 3.62 eV, and at 3.82 eV all of them do, a spread of 0.20 eV. The first polarisation lies along b and the last at 13° from c, 90° apart.", "Up to 11 eV, the mean ε₂, smoothed by 0.1 eV, has peaks of 2.4 at 4.4 eV, 3.8 at 6.8 eV and 4.1 at 9.8 eV."]}, "run_times": {"this_property": ["HSE06 single point with band energies (16 atoms, 3×3×3 k-mesh, bands at 5 k-points): 42 s on 32 vCPUs (Intel Xeon).", "r²SCAN+rVV10 single point with independent-particle optics (16 atoms, 36 k-points, 18-point k-mesh for the optics, 175 bands, k·p interpolation between the k-points): 2.6 min on 4 vCPUs (Intel Xeon).", "r²SCAN+rVV10 single point with independent-particle optics (16 atoms, 36 k-points, 1 k-point for the optics, 42 empty bands): 61 s on 4 vCPUs (Intel Xeon).", "Together these used 37 vCPU-minutes."]}}